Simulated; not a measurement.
{"formula": "CsAgPuCl6", "space_group": "P-31c", "property": "relaxed structure and formation energy", "method": {"name": "r²SCAN+rVV10", "program": "dft", "known_error": "On compounds of Pa to Cm in our tests, with or without rVV10, it missed over 50 measured formation enthalpies by 0.07 to 0.08 eV per atom and 147 volumes by 2.2% on average."}, "notes": ["A learned potential took the relaxation's first steps, and DFT finished it. No distortion of lower symmetry was looked for, except any that an order of spins or orbitals brings, so the crystal may be unstable against one.", "The values with spin–orbit coupling rest on a further run, with no atom moved and the spins started along c. All the others leave it out. With Pa to Cm we haven't tested the coupling's effect on the formation energy against measurement, and it can differ much between functionals and between programs.", "The hull is built from a list of measured and predicted phases of these elements, in the same method. Most of those were relaxed by a learned potential and then loosely by DFT, which in a few left the potential's cell as it was.", "In our tests the cohesive energies of 22 transition metals missed by 0.4 eV per atom on average, and a compound carries its elements' errors in proportion.", "In our tests the cohesive energies of Th to Cm missed by up to 1 eV per atom.", "The density takes Pu's mass number as 244.", "The formation energy is relative to bcc Cs, fcc Ag, distorted δ-Pu (not its usual form, antiferromagnetic in r²SCAN+rVV10, unlike the real metal) and Cl₂ molecules.", "Our list of phases has no other structure of this formula, so none was compared.", "A partly filled 5f shell has several states in r²SCAN, and a calculation can end in one that is up to 0.1 eV per atom above the lowest, with another gap and another ranking of the magnetic orders.", "The moments on plutonium are the spins alone, without the orbital moment, which opposes the spin and is usually as large or larger. The real moments on plutonium, and their order, may be quite different, or they may vanish.", "Plutonium has no stable isotope, so this crystal is radioactive.", "r²SCAN+rVV10 can choose the wrong magnetic order, or give one to a crystal that really has none."], "caution": "Some of these results are doubtful; see the notes after them.", "structure": {"cell": {"a": 6.767, "c": 15.85}, "sites": [["Cs", "2b", 0, 0, 0], ["Ag", "2c", "1/3", "2/3", 0.25], ["Pu", "2d", "2/3", "1/3", 0.25], ["Cl", "12i", 0.0133, 0.3614, 0.6536]], "relaxed_in": "r²SCAN+rVV10", "before_relaxation": {"source": "a calculated one from the Alexandria database", "space_group": "P-31c", "cell": {"a": 6.995, "c": 15.714}, "sites": [["Cs", "2b", 0, 0, 0], ["Ag", "2c", "1/3", "2/3", 0.25], ["Pu", "2d", "2/3", "1/3", 0.25], ["Cl", "12i", 0.0196, 0.3751, 0.6526]]}}, "values": {"formation_energy_eV_per_atom": -1.869, "energy_above_hull_meV_per_atom": 56, "cohesive_energy_eV_per_atom": 3.59, "band_gap_eV": 0.62, "gap_is_direct": false, "least_direct_gap_eV": 0.64, "density_g_per_cm3": 3.69, "volume_Å3_per_atom": 34.92, "magnetic_order": "ferromagnetic", "kind_of_order_is_decided_in_this_method": false, "net_moment_μB_per_formula_unit": 4.0, "formation_energy_with_spin_orbit_eV_per_atom": -1.881, "band_gap_with_spin_orbit_eV": 0.78, "dimensions_of_bonding": 3, "is_polar": false, "nearest_neighbours_Å": {"Pu–Cl": 2.61, "Ag–Cl": 2.73, "Cs–Cl": 3.42}, "neighbours": {"Cs": "6 Cl at 3.42 Å", "Ag": "6 Cl at 2.73 Å [AgCl₆ octahedron, angles 84 to 94°]", "Pu": "6 Cl at 2.61 Å [PuCl₆ octahedron]", "Cl": "1 Pu at 2.61 Å, 1 Ag at 2.73 Å and 1 Cs at 3.42 Å"}, "shortest_distances_of_other_pairs_Å": {"Ag–Pu": 3.91}, "lowest_mixture_of_other_formulas": [{"formula": "Cs2PuCl6", "space_group": "P-3m1", "share_of_atoms": 0.5, "formation_energy_eV_per_atom": -2.354, "structure_is_from": "the Materials Project"}, {"formula": "PuCl4", "space_group": "C2/c", "share_of_atoms": 0.278, "formation_energy_eV_per_atom": -2.151, "structure_is_by_analogy": true}, {"formula": "AgCl", "space_group": "Fm-3m", "share_of_atoms": 0.222, "formation_energy_eV_per_atom": -0.673, "structure_is_from": "the Materials Project"}], "energy_above_that_mixture_meV_per_atom": 56}, "notes_on_the_results": {"notes": ["Through its 6 Cl, Ag shares edges with 3 Pu. Through its 6 Cl, Pu shares edges with 3 Ag. That count leaves out Cs.", "The magnetic order is undecided, since the lowest states are too close to rank with confidence.", "A distortion to a lower symmetry strains the crystal by up to 1.5% and shifts atoms by up to 0.05 Å, which is averaged out in the structure that is given.", "The band gap is indirect, from Γ to M. Both edges of the gap belong to the majority spin. The least direct gap within one spin lies at a point near k = (0.13, 0.12, 0.39). r²SCAN puts the filled 5f levels of plutonium too high and the empty ones too low, so the real gap may be much wider than r²SCAN's, as it was by 1.5 to 2 eV in our tests of three dioxides. Here k is in the reciprocal axes of the conventional cell."]}, "run_times": {"relaxation_and_ground_state": ["The learned potential PET-OMat, first guess at the structure, which DFT may not use (18 atoms): 13 s on 4 vCPUs (AMD EPYC).", "r²SCAN+rVV10 single point, 16 runs (spin-polarised): from 32 s (18 atoms, 48 k-points, light settings) to 6.4 min (36 atoms, 36 k-points, light settings) on 16 vCPUs, summing to 44 min.", "r²SCAN+rVV10 relaxation, 4 runs (spin-polarised): from 7.5 min (18 atoms, 48 k-points, 11 steps) to 27 min (36 atoms, 36 k-points, 2 steps) on 16 vCPUs (Intel Xeon), summing to 56 min.", "r²SCAN+rVV10 single point with band energies, 3 runs (18 atoms, spin-polarised): from 91 s (24 k-points, bands at 17 k-points) to 5.2 min (72 k-points, bands at 135 k-points) on 16 vCPUs (Intel Xeon), summing to 10 min.", "r²SCAN+rVV10+SOC single point with band energies, 2 runs (18 atoms, 24 k-points): 7.9 min (bands at 17 k-points) and 42 min (with a search for the band edges over many further k-points) on 16 vCPUs (Intel Xeon).", "Together these used 43 vCPU-hours."]}}